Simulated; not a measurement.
{"formula": "CsIn2CrCl6", "space_group": "Pmn2_1", "property": "magnetic ground state among collinear orders", "method": {"name": "r²SCAN+U+rVV10 (U = 1 eV on Cr)", "program": "dft", "known_error": "On oxides and halides with a U in our tests, it told rightly whether a magnet has a net moment or is an antiferromagnet in 158 of 184, missed measured ordered moments by 0.3 μB on average, and gave an order to 10 of 11 that really have none. Its competing phases and elements may have used any of our builds. Put on one zero, their energies agreed within 0.13 meV per atom in nine of ten, but about one magnetic run in fifty ended in another state."}, "notes": ["The moments are spins alone, and a site's is that within a sphere whose radius is about 0.4 of its atom's shortest bond.", "In our tests on five chlorides and bromides, the gap in r²SCAN with a U was up to 1.5 eV too narrow."], "caution": "Some of these results are doubtful; see the notes after them.", "structure": {"cell": {"a": 9.502, "b": 6.722, "c": 8.924}, "sites": [["Cs", "2a", 0, 0.2011, 0], ["In", "4b", 0.2476, 0.7242, 0.0181], ["Cr", "2a", 0, 0.7721, 0.5262], ["Cl", "2a", 0, 0.0778, 0.3903], ["Cl", "2a", 0, 0.4662, 0.6615], ["Cl", "4b", 0.1726, 0.6437, 0.3633], ["Cl", "4b", 0.1743, 0.8986, 0.687]], "relaxed_in": "r²SCAN+U+rVV10 (U = 1 eV on Cr)", "starting_structure": "a calculated one from the Alexandria database"}, "values": {"magnetic_order": "antiferromagnetic", "kind_of_order_is_decided_in_this_method": true, "net_moment_μB_per_formula_unit": 0.0, "site_moments_μB": {"Cr": [2.73, -2.73]}, "list_of_orders": [{"order": "parallel spins", "energy_meV_per_magnetic_atom": 0}, {"order": "spins opposed in none of the Cr–Cr pairs at 6.69 Å and half at 7.33 Å", "energy_meV_per_magnetic_atom": 0.5}, {"order": "the ground state's order (spins opposed in all of the Cr–Cr pairs at 6.69 Å and half at 7.33 Å)", "energy_meV_per_magnetic_atom": 1.2}, {"order": "spins opposed in none of the Cr–Cr pairs at 6.69 Å and all at 7.33 Å", "energy_meV_per_magnetic_atom": 1.5}]}, "ground_state": {"method": "r²SCAN+U+rVV10", "program": "dft", "energy_above_hull_meV_per_atom": 54}, "notes_on_the_results": {"notes": ["By their coarse meshes of k-points, the list's energies can be several meV off.", "The crystal's relaxation began in space group P2_1/c with 20 atoms in the primitive cell, and didn't keep that symmetry.", "Spins are opposed in all of the Cr–Cr pairs at 6.72 Å and in none at 7.20 Å. The spins form (010) layers 3.1 to 3.7 Å apart, two up and two down. With its spins parallel, the net moment is 3.00 μB per formula unit, which counts the spin outside the spheres too.", "This is the lowest state found from five collinear starts. The list's distances and energies, per Cr, are from rougher runs with fewer k-points, on the structure relaxed from parallel spins. With the two compared states relaxed and with the full k-points, this state lies 3.7 meV per Cr below parallel spins. The list leaves out the state without moments, which lies at +3100."]}}